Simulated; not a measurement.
{"material": "amorphous Zn₃₈Ga₃₅In₂₇ oxide", "nominal_atomic_percent": {"Ga": 15.15, "In": 11.69, "O": 56.71, "Zn": 16.45}, "how_its_cells_were_made": "The learned potential PET-MAD-S 1.6 cooled 6 melts of about 97 atoms (starting temperature 3100 to 3700 K) at 67 to 80 K/ps, with its pressure corrected to DFT's, to 45% of their starting temperature, and then to 300 K in a few ps. VASP, in r²SCAN+rVV10 without spin, then relaxed each glass's atoms and volume at 0 K. Springs kept the hot anions from pairing. So fast a quench leaves more disorder than a real glass has, and the composition may really crystallise or unmix.", "cells": 6, "density": {"method": "The volume that VASP's r²SCAN+rVV10 gave after the learned potential's quench.", "known_error": "It was 4% from the measured density (root mean square) in 45 oxide glasses and dense films.", "g_per_cm3": 5.81}, "thermal_conductivity": {"method": "Calculated by the harmonic theory of Allen and Feldman, in r²SCAN+rVV10 without spin, by our plane-wave PAW DFT code. That relaxed each cell's atoms again at its volume, to 0.003 eV/Å, and found its force constants by perturbation theory, at 500 eV and Γ. They were interpolated to 4×4×4 wavevectors, with the long-ranged forces of the Born charges. A mode's diffusivity sums its couplings to the others by the heat flux, and we gave that sum's delta function a Gaussian's standard deviation of 0.97 to 1 meV, which is four spacings of the lower half of the modes. The modes have Bose–Einstein statistics, and the structure is frozen at every temperature. Anharmonicity, the long free paths of sound waves, any electrons' heat and a film's interfaces are left out.", "known_error": "It usually reads low, and it failed its check on films. For about 55 bulk oxide glasses at room temperature, it gave a median 0.8 of the measured value, and 0.65 to 1.1 for eight in ten. About a quarter of those were measured as diffusivities, which we multiplied by our own heat capacities. For 19 oxide and nitride films the median was 0.8 too, but that range was 0.5 to 1.6, and it predicted the changes between one laboratory's films no better than assuming none. In–Zn and In–Ga–Zn oxides read 0.45 to 0.75, and no oxide of Hf or Zr could be checked. Other temperatures are nearly unchecked, and the cold values can be much lower still, as Si₃N₄'s was at 100 K.", "numerical_tests": "In tests on three to fourteen oxide cells each, other k-points, a higher cutoff or HSE06 moved the value at 300 K by under 2%. Twice the atoms moved Al₂O₃'s by 2%, and SiO₂'s by −1 ± 8%. VASP's force constants, with our own sum, agreed within 3% in two cells.", "cautions": ["Some of these results are doubtful; see the notes after them."], "at_300_k_w_per_m_k": 0.772, "its_standard_error_over_the_cells": 0.01, "by_cell_at_300_k_w_per_m_k": {"1": 0.775, "2": 0.738, "3": 0.784, "4": 0.75, "5": 0.83, "6": 0.755}, "thermal_diffusivity_at_300_k_mm2_per_s": 0.299, "by_temperature_w_per_m_k": {"100 K": 0.452, "150 K": 0.584, "200 K": 0.672, "250 K": 0.731, "300 K": 0.772, "400 K": 0.822, "500 K": 0.848, "600 K": 0.864}, "notes_on_the_results": {"cautions": ["In cell 1, some interpolated modes away from Γ are imaginary, and are left out."]}}, "minimum_thermal_conductivity": {"method": "Cahill and Pohl's formula, for comparison, with the speeds of sound from Voigt's averages of VASP's r²SCAN+rVV10 elastic constants. For those a learned potential proposed how the ions follow a strain.", "known_error": "For about 75 oxides and nitrides, the value at 300 K was a median 1.0 times the measured one, and 0.7 to 1.6 for eight in ten. Such cells' Young's moduli average about a fifth under the measured ones, so the speeds are probably a tenth low.", "longitudinal_and_transverse_speeds_km_per_s": [5.03, 2.53], "at_300_k_w_per_m_k": 0.93, "at_high_temperature_w_per_m_k": 1.0}, "thermodynamics": {"method": "Our harmonic sums over the same r²SCAN+rVV10 modes of our DFT code, at constant volume.", "known_error": "They weren't checked against measurements. They leave out anharmonicity, expansion, the glass transition and the configurational entropy.", "heat_capacity_j_per_g_k": {"100 K": 0.202, "150 K": 0.291, "200 K": 0.358, "250 K": 0.408, "300 K": 0.444, "400 K": 0.489, "500 K": 0.515, "600 K": 0.53}, "vibrational_entropy_at_300_k_j_per_k_and_mole_of_atoms": 21.9, "zero_point_energy_mev_per_atom": 63.0}, "vibrations": {"method": "Our sums over the same harmonic r²SCAN+rVV10 modes and Allen–Feldman diffusivities of our DFT code, with the cells pooled. A participation ratio is 1 where all atoms share a mode's energy equally.", "known_error": "They weren't checked against measurements. In four cells of various glasses, VASP's wavenumbers agreed within about 5 cm⁻¹ (root mean square). So small a cell describes the lowest band poorly, and overstates a localised mode's participation ratio.", "columns": ["per cent of the modes", "their mean diffusivity in mm²/s", "per cent of the conductivity at 300 K", "their mean participation ratio at Γ", "per cent of the infrared intensity at Γ, by the Born charges of every cell"], "by_wavenumber_per_cm": {"0 to 50": [1.9, 0.81, 6.7, 0.18, 0.2], "50 to 100": [9.5, 0.448, 18.0, 0.3, 1.1], "100 to 150": [12.3, 0.397, 20.4, 0.34, 2.3], "150 to 200": [10.2, 0.363, 15.0, 0.39, 3.7], "200 to 250": [8.7, 0.293, 9.9, 0.4, 5.2], "250 to 300": [7.4, 0.207, 5.7, 0.35, 5.9], "300 to 350": [6.4, 0.187, 4.2, 0.31, 7.6], "350 to 400": [5.7, 0.191, 3.6, 0.24, 12.3], "400 to 450": [5.7, 0.213, 3.7, 0.23, 16.4], "450 to 500": [5.9, 0.219, 3.7, 0.22, 13.1], "500 to 550": [5.7, 0.221, 3.3, 0.23, 11.0], "550 to 600": [5.8, 0.183, 2.5, 0.21, 7.1], "600 to 650": [5.3, 0.152, 1.7, 0.16, 5.2], "650 to 700": [4.7, 0.128, 1.2, 0.14, 4.4], "700 to 750": [3.4, 0.072, 0.4, 0.08, 2.7], "750 to 800": [1.1, 0.037, 0.1, 0.03, 1.1], "800 to 850": [0.3, 0.015, 0.0, 0.02, 0.4]}}, "dielectric_response": {"method": "Perturbation theory in r²SCAN+rVV10 by our DFT code, on a shifted 2×2×2 mesh, with the ions' part from the harmonic modes at Γ. One soft mode can dominate that part in a cell, so these are medians over every cell.", "known_error": "These weren't themselves checked against measurements. In 356 oxide cells both constants were a median 2% above those of a method in VASP, whose static constant erred by about 25% against measured oxides. That one was 1.6 to 1.8 times too high for five of nine films with much La or Zr, and only 0.4 to 0.6 of the four highest measured constants, those of Nb₂O₅, SrTa₂O₆, LaLuO₃ and a bismuth borate.", "electronic_dielectric_constant": 4.01, "static_dielectric_constant": 12.6, "mean_born_charges_e": {"Ga": 2.9, "In": 3.19, "O": -2.04, "Zn": 2.14}}, "run_times": ["r²SCAN+rVV10 relaxation, perturbation theory with a field and Allen–Feldman sums in our DFT code, 6 runs (97 atoms): 509 to 699 s each on 16 vCPUs (AMD EPYC)."]}